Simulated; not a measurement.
{"formula": "Zn3GaAlSe6", "space_group": "R3", "property": "electronic permittivity and Born charges", "method": {"name": "HSE06 perturbation theory, with the ions held, on the structure from r²SCAN", "program": "dft", "known_error": "In our tests of HSE06 on 19 crystals without moments, the electronic permittivity was typically 2% from the measured one, and at worst 35% too low."}, "notes": ["The indices and the reflectance, at normal incidence, hold well below the gap and above the vibrations, and the polarisability is by Clausius and Mossotti's relation. A single permittivity is a mean over directions, and the single index and the reflectance follow from the mean electronic permittivity. The principal indices are listed lowest first, and the birefringence is their spread.", "Tensors have x along a and y in the plane of a and b, and a Born tensor is that of the atom at its site's listed position, with a row for each direction of the field. An element's sites are numbered in the structure's order.", "The structure's stability wasn't tested in HSE06.", "The remaining notes are on the crystal's structure and ground state.", "The gap in r²SCAN is typically 20 to 30% too narrow, by our tests."], "caution": "Some of these results are doubtful; see the notes after them.", "structure": {"cell": {"a": 6.867, "c": 19.354}, "sites": [["Zn", "9b", 0.0057, 0.3154, 0], ["Ga", "3a", 0, 0, 0.1647], ["Al", "3a", 0, 0, 0.5006], ["Se", "3a", 0, 0, 0.2907], ["Se", "3a", 0, 0, 0.6261], ["Se", "3a", 0, 0, 0.9478], ["Se", "9b", 0.0005, 0.3363, 0.127]], "relaxed_in": "r²SCAN", "starting_structure": "a calculated one, made by putting other elements into a structure from the Materials Project or the Crystallography Open Database and relaxing it with the learned potential PET-OMat"}, "values": {"electronic_permittivity": 5.89, "refractive_index": 2.43, "principal_refractive_indices": [2.415, 2.415, 2.449], "birefringence": 0.034, "reflectance_below_the_gap": 0.173, "electronic_polarisability_Å3_per_formula_unit": 39.0, "electronic_permittivity_tensor": [[5.83, 0, 0], [0, 5.83, 0], [0, 0, 6.0]], "born_charges_e": [{"site": "Zn", "mean": 2.01, "tensor": [[1.99, -0.03, 0.28], [-0.03, 1.98, -0.02], [0.16, -0.24, 2.07]]}, {"site": "Ga", "mean": 2.62, "tensor": [[2.54, 0.47, 0], [-0.47, 2.54, 0], [0, 0, 2.79]]}, {"site": "Al", "mean": 2.53, "tensor": [[2.48, -0.64, 0], [0.64, 2.48, 0], [0, 0, 2.63]]}, {"site": "Se1", "mean": -2.04, "tensor": [[-1.9, -0.01, 0], [0.01, -1.9, 0], [0, 0, -2.33]]}, {"site": "Se2", "mean": -2.08, "tensor": [[-2.01, 0.03, 0], [-0.03, -2.01, 0], [0, 0, -2.23]]}, {"site": "Se3", "mean": -1.72, "tensor": [[-1.98, -0.04, 0], [0.04, -1.98, 0], [0, 0, -1.18]]}, {"site": "Se4", "mean": -1.78, "tensor": [[-1.04, 0.01, -0.35], [-0.11, -2.35, -0.07], [-0.41, 0, -1.96]]}]}, "ground_state": {"method": "r²SCAN", "program": "dft", "energy_above_hull_meV_per_atom": 22, "magnetic_order": "none"}, "notes_on_the_results": {"notes": ["Those differ slightly, which adds to the error of any difference between the runs, and can by itself fail a check.", "The field's first k-mesh was too coarse, so HSE06's response is from a finer one."]}, "run_times": {"this_property": ["HSE06 single point (11 atoms, 16 k-points): 20 s on 16 vCPUs (Intel Xeon).", "HSE06 DFPT permittivity and Born charges with their ground state (11 atoms, 16 k-points): 7.5 min on 16 vCPUs (Intel Xeon).", "r²SCAN DFPT permittivity and Born charges with their ground state (11 atoms, 16 k-points): 1.9 min on 4 vCPUs (AMD EPYC).", "r²SCAN DFPT permittivity and Born charges with their ground state (11 atoms, 4×4×4 k-mesh, further k-points of its own for the field's response): 50 s on 16 vCPUs (AMD EPYC).", "HSE06 DFPT permittivity and Born charges with their ground state (11 atoms, 4×4×4 k-mesh, further k-points of its own for the field's response): 5.7 min on 32 vCPUs (Intel Xeon).", "Together these used 5.4 vCPU-hours."]}}